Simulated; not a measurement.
{"formula": "Rb2NaCoF6", "space_group": "Immm", "property": "altermagnetism and spin splitting", "method": {"name": "r²SCAN+U (U = 2.3 eV on Co)", "program": "dft", "known_error": "Its classing of a given order agreed with a second analysis for all 137 antiferromagnets in our tests, so it is as sure as the calculated order and structure."}, "notes": ["These values belong to the calculated collinear order, which may well not be the real one, and another order would have others.", "The remaining notes are on the crystal's structure and ground state.", "In our tests on five chlorides and bromides, the gap in r²SCAN with a U was up to 1.5 eV too narrow. We have tested no fluoride, whose gap may be several eV too narrow.", "r²SCAN+U can choose the wrong magnetic order, or give one to a crystal that really has none.", "With a U, an order of the d orbitals can distort a crystal far more than it really does."], "values": {"is_altermagnet": false, "largest_spin_moment_within_a_sphere_μB": 3.16}, "structure": {"cell": {"a": 5.897, "b": 5.955, "c": 8.448}, "sites": [["Rb", "4i", 0, 0, 0.2508], ["Na", "2b", 0, 0.5, 0.5], ["Co", "2d", 0.5, 0, 0.5], ["F", "4j", 0.5, 0, 0.269], ["F", "8n", 0.2262, 0.2697, 0]], "relaxed_in": "r²SCAN+U (U = 2.3 eV on Co)", "starting_structure": "a calculated one from the Materials Project"}, "ground_state": {"method": "r²SCAN+U", "program": "dft", "energy_above_hull_meV_per_atom": 0, "magnetic_order": "antiferromagnetic"}, "notes_on_the_results": {"notes": ["In the calculated order, spins are parallel out to 5.90 Å, and opposed in 4/5 of the Co–Co pairs at 5.95 Å and in none at 8.38 Å. The real crystal's pattern can be another.", "It isn't an altermagnet, since a translation takes one spin's atoms to the other's, which makes the two spins' bands the same at every k-point. None of the orders that were searched is one.", "The remaining notes are on the crystal's structure and ground state.", "The crystal's structure is within 0.1 Å of space group Fm-3m.", "The crystal's relaxation began in space group Fm-3m with 10 atoms in the primitive cell, and didn't keep that symmetry."]}}